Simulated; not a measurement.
{"formula": "Gd3ScO6", "space_group": "Cmc2_1", "property": "phonon spectrum", "method": {"name": "harmonic phonons by finite displacements in r²SCAN", "program": "The DFT code for the forces and phonopy 4.13 for the interpolation, with our own scripts for the force constants and sums", "known_error": "In our tests of r²SCAN on magnetic insulators, mostly with a U, the highest optical frequency at Γ, without any longitudinal shift, was typically 1% from the measured one and at worst 35% (17 crystals), and the entropy, which lacks the spins' part, up to 22% too low (4)."}, "notes": ["The force constants are from frozen waves at 6 distinct wavevectors, on a superlattice that is at least 11 Å across.", "The LO–TO splitting is from Born charges and ε∞ found by perturbation theory with PBEsol, on the crystal as relaxed in PBEsol, so the longitudinal modes and the highest frequency are less sure than the rest.", "The optical frequencies at Γ are without the shift of the longitudinal modes.", "The sums over the modes are given whether or not the crystal survives to each temperature, and leave out anharmonicity, thermal expansion and the spins' part.", "An instability between the calculated wavevectors could be missed, as could a weak one to a uniform strain.", "The Debye temperature is that of a Debye spectrum with the same mean frequency, and can lie far from the usual one, which rests on the sound waves.", "The dispersion's lines are in the reciprocal axes of the conventional cell, and run from Γ up to the wave that doubles the primitive cell. A point with * is interpolated, which is least sure for the lowest branches, and can make a real mode imaginary. At ζ = 0 the longitudinal modes have their shift for that direction.", "Wavevectors q are in the reciprocal axes of the conventional cell. After ≡ comes the shortest equivalent one.", "The remaining notes are on the crystal's structure and ground state.", "The gap in r²SCAN is typically 20 to 30% too narrow, by our tests.", "r²SCAN can choose the wrong magnetic order, or give one to a crystal that really has none."], "caution": "The crystal's structure or ground state is in some doubt; see the notes after the results.", "values": {"has_imaginary_modes": false, "highest_frequency_cm-1": 685, "optical_frequencies_at_gamma_cm-1": [75, 86, 90, 97, 101, 104, 119, 119, 122, 130, 144, 161, 164, 173, 175, 203, 203, 206, 213, 217, 217, 238, 256, 261, 279, 287, 292, 293, 309, 310, 317, 324, 333, 338, 355, 357, 369, 385, 396, 400, 404, 406, 415, 431, 431, 451, 489, 491, 502, 511, 530, 554, 557, 590, 591, 621, 642], "highest_longitudinal_frequency_at_gamma_cm-1": 671, "frequencies_at_zone_boundary_cm-1": {"q = (1, 0, 0) ≡ (0, 1, 0)": [51, 65, 72, 81, 90, 91, 98, 111, 112, 124, 131, 132, 143, 148, 157, 163, 164, 171, 183, 188, 193, 202, 202, 217, 233, 253, 257, 277, 286, 291, 301, 308, 311, 321, 338, 352, 357, 357, 361, 364, 381, 383, 403, 413, 420, 433, 441, 454, 463, 487, 507, 512, 513, 538, 565, 575, 577, 606, 625, 685], "q = (1/2, 1/2, 0)": [59, 62, 65, 66, 80, 102, 103, 106, 113, 121, 126, 131, 132, 134, 142, 171, 175, 178, 189, 205, 208, 211, 222, 226, 228, 257, 268, 283, 291, 298, 302, 305, 308, 317, 325, 336, 343, 366, 366, 369, 381, 395, 403, 408, 417, 434, 444, 446, 465, 492, 498, 498, 519, 544, 564, 574, 590, 604, 638, 662], "q = (0, 0, 1/2)": [69, 69, 71, 71, 77, 77, 106, 106, 111, 111, 114, 114, 141, 141, 155, 155, 189, 189, 206, 206, 209, 209, 226, 226, 261, 261, 264, 264, 286, 286, 317, 317, 321, 321, 346, 346, 372, 372, 381, 381, 396, 396, 414, 414, 420, 420, 442, 442, 471, 471, 480, 480, 530, 530, 566, 566, 620, 620, 633, 633], "q = (1, 0, 1/2)": [71, 71, 98, 98, 99, 99, 103, 103, 111, 111, 133, 133, 154, 154, 158, 158, 173, 173, 184, 184, 210, 210, 212, 212, 265, 265, 266, 266, 292, 292, 320, 320, 336, 336, 342, 342, 372, 372, 385, 385, 399, 399, 412, 412, 416, 416, 427, 427, 469, 469, 476, 476, 531, 531, 576, 576, 588, 588, 651, 651], "q = (1/2, 1/2, 1/2)": [75, 75, 85, 85, 100, 100, 105, 105, 114, 114, 122, 122, 136, 136, 165, 165, 175, 175, 207, 207, 211, 211, 220, 220, 259, 259, 282, 282, 291, 291, 314, 314, 325, 325, 343, 343, 366, 366, 380, 380, 394, 394, 412, 412, 419, 419, 433, 433, 470, 470, 495, 495, 522, 522, 565, 565, 606, 606, 643, 643]}, "dispersion_cm-1": {"(ζ, 0, 0)": {"ζ = 0": [0, 0, 0, 75, 86, 90, 97, 101, 104, 119, 120, 122, 130, 144, 161, 173, 175, 175, 203, 203, 206, 217, 217, 225, 241, 256, 261, 279, 292, 293, 309, 310, 317, 319, 324, 333, 355, 356, 369, 383, 396, 400, 404, 406, 415, 431, 431, 435, 451, 489, 502, 511, 517, 530, 554, 590, 591, 621, 627, 642], "ζ = 1/2*": [42, 49, 76, 84, 87, 93, 95, 100, 108, 120, 124, 131, 132, 138, 157, 167, 173, 174, 197, 197, 204, 216, 220, 224, 231, 256, 269, 281, 291, 296, 304, 312, 314, 320, 331, 334, 340, 359, 368, 372, 380, 397, 397, 410, 420, 433, 444, 447, 458, 489, 499, 511, 515, 532, 565, 574, 594, 611, 633, 662], "ζ = 1": [51, 65, 72, 81, 90, 91, 98, 111, 112, 124, 131, 132, 143, 148, 157, 163, 164, 171, 183, 188, 193, 202, 202, 217, 233, 253, 257, 277, 286, 291, 301, 308, 311, 321, 338, 352, 357, 357, 361, 364, 381, 383, 403, 413, 420, 433, 441, 454, 463, 487, 507, 512, 513, 538, 565, 575, 577, 606, 625, 685]}, "(0, ζ, 0)": {"ζ = 0": [0, 0, 0, 75, 86, 90, 97, 103, 104, 119, 120, 122, 130, 144, 161, 164, 174, 175, 203, 206, 213, 217, 217, 226, 238, 256, 261, 279, 287, 292, 293, 309, 310, 317, 333, 338, 355, 357, 369, 385, 389, 396, 400, 406, 407, 430, 431, 443, 489, 491, 497, 511, 530, 550, 554, 557, 590, 592, 621, 671], "ζ = 1/2*": [32, 39, 66, 83, 94, 95, 96, 100, 111, 118, 120, 128, 129, 144, 162, 165, 169, 181, 185, 198, 207, 208, 209, 225, 235, 254, 262, 283, 286, 290, 298, 305, 305, 312, 339, 342, 357, 361, 371, 373, 378, 390, 407, 408, 422, 422, 435, 452, 475, 490, 502, 505, 524, 546, 562, 564, 586, 600, 623, 678], "ζ = 1": [51, 65, 72, 81, 90, 91, 98, 111, 112, 124, 131, 132, 143, 148, 157, 163, 164, 171, 183, 188, 193, 202, 202, 217, 233, 253, 257, 277, 286, 291, 301, 308, 311, 321, 338, 352, 357, 357, 361, 364, 381, 383, 403, 413, 420, 433, 441, 454, 463, 487, 507, 512, 513, 538, 565, 575, 577, 606, 625, 685]}, "(0, 0, ζ)": {"ζ = 0": [0, 0, 0, 75, 86, 90, 97, 101, 109, 119, 119, 122, 130, 144, 161, 164, 173, 177, 203, 203, 212, 213, 217, 223, 238, 256, 261, 287, 287, 292, 299, 310, 317, 324, 325, 338, 355, 357, 365, 369, 385, 400, 403, 404, 415, 423, 431, 451, 480, 491, 502, 511, 526, 530, 557, 590, 591, 617, 639, 642], "ζ = 1/4*": [39, 40, 73, 85, 87, 88, 93, 105, 109, 111, 121, 121, 124, 142, 143, 166, 180, 189, 204, 208, 208, 211, 216, 236, 255, 258, 260, 277, 290, 298, 300, 314, 315, 328, 331, 331, 360, 371, 373, 376, 391, 397, 406, 406, 413, 427, 430, 446, 471, 486, 490, 500, 531, 531, 557, 582, 604, 618, 637, 639], "ζ = 1/2": [69, 69, 71, 71, 77, 77, 106, 106, 111, 111, 114, 114, 141, 141, 155, 155, 189, 189, 206, 206, 209, 209, 226, 226, 261, 261, 264, 264, 286, 286, 317, 317, 321, 321, 346, 346, 372, 372, 381, 381, 396, 396, 414, 414, 420, 420, 442, 442, 471, 471, 480, 480, 530, 530, 566, 566, 620, 620, 633, 633]}}, "density_of_states": {"bin_width_cm-1": 40, "percent_of_modes": [0, 5, 12, 8, 7, 9, 5, 9, 7, 8, 8, 4, 5, 3, 5, 3, 2, 0]}, "mean_frequency_cm-1": 306, "mean_frequency_by_element_cm-1": {"Gd": 139, "Sc": 304, "O": 390}, "debye_temperature_of_the_mean_frequency_K": 587, "widest_gap_cm-1": 0, "zero_point_energy_meV_per_atom": 56.9, "vibrational_free_energy_meV_per_atom": {"50 K": 57, "100 K": 55, "200 K": 44, "298 K": 25, "600 K": -72, "1000 K": -256}, "vibrational_entropy_J_per_K_mol_atoms": {"50 K": 1.7, "100 K": 5.9, "200 K": 14.9, "298 K": 22.3, "600 K": 37.9, "1000 K": 50.2}, "isochoric_heat_capacity_J_per_K_mol_atoms": {"50 K": 3.7, "100 K": 9.1, "200 K": 16.7, "298 K": 20.3, "600 K": 23.6, "1000 K": 24.4}, "isochoric_specific_heat_at_298_K_J_per_g_K": 0.332, "mean_on_site_force_constant_N_per_m": {"Gd": 227, "Sc": 302, "O": 160}, "rms_displacement_along_one_axis_at_298_K_Å": {"Gd": 0.068, "Sc": 0.07, "O": 0.083}, "rms_displacement_along_one_axis_at_0_K_Å": {"Gd": 0.031, "Sc": 0.04, "O": 0.057}, "rms_displacement_by_axis_at_298_K_Å": {"Gd": {"a": 0.069, "b": 0.067, "c": 0.066}, "Sc": {"a": 0.076, "b": 0.071, "c": 0.061}, "O": {"a": 0.087, "b": 0.083, "c": 0.079}}}, "structure": {"cell": {"a": 9.063, "b": 11.091, "c": 5.597}, "sites": [["Gd", "4a", 0, 0.1033, 0], ["Gd", "8b", 0.1993, 0.3877, 0.0514], ["Sc", "4a", 0, 0.3392, 0.5671], ["O", "4a", 0, 0.2777, 0.2264], ["O", "4a", 0, 0.4827, 0.8234], ["O", "8b", 0.1548, 0.25, 0.7412], ["O", "8b", 0.1599, 0.0135, 0.2743]], "relaxed_in": "r²SCAN", "starting_structure": "a calculated one from the Open Quantum Materials Database"}, "ground_state": {"method": "r²SCAN", "program": "dft", "energy_above_hull_meV_per_atom": 58, "magnetic_order": "antiferromagnetic", "kind_of_order_is_decided_in_this_method": false}, "notes_on_the_results": {"notes": ["The zone's boundary is listed only where a wave doubles the cell. The softest mode there has 80% of its kinetic energy on Gd and 16% on O. O moves furthest.", "The spectrum has no gap wider than 6 cm⁻¹.", "The forces are those of its calculated antiferromagnetic order at 0 K.", "The remaining notes are on the crystal's structure and ground state.", "The crystal lies 58 meV per atom above another structure of this formula, one built by analogy with a form of Ho₃ScO₆, in space group R-3.", "The magnetic order is undecided, since the lowest states are too close to rank with confidence.", "The gap depends on the order: in r²SCAN and on the same k-points, another state, with a net moment of 7.0 μB per formula unit, has a gap that is 0.08 eV narrower."]}, "run_times": {"this_property": ["r²SCAN single point, 146 runs (spin-polarised): from 22 s (20 atoms, 48 k-points) to 99 s (40 atoms, 24 k-points) on 16 vCPUs (AMD EPYC), summing to 2.0 h.", "PBEsol single point (20 atoms, 36 k-points, spin-polarised): 18 s on 4 vCPUs (AMD EPYC 9R45).", "PBEsol single point (20 atoms, 180 k-points, spin-polarised): 25 s on 16 vCPUs (AMD EPYC).", "PBEsol relaxation (20 atoms, 36 k-points, spin-polarised, 6 steps): 40 s on 4 vCPUs (Intel Xeon 6975P-C).", "PBEsol single point with band energies, 2 runs (20 atoms, 180 k-points, spin-polarised): 37 s (bands at 25 k-points) and 57 s (bands at 91 k-points) on 16 vCPUs.", "PBEsol single point with band energies (20 atoms, 180 k-points, bands at 8 k-points, spin-polarised): 72 s on 4 vCPUs (AMD EPYC 9R45).", "PBEsol DFPT permittivity and Born charges with their ground state (20 atoms, 36 k-points, 96-point k-mesh for the field's response in a reduced basis, spin-polarised): 1.9 min on one H100 GPU.", "phonopy, phonon spectrum and thermal properties from given force constants (20 atoms): 4 s on 4 vCPUs (AMD EPYC).", "phonopy, phonon density of states from given force constants (20 atoms): 2 s on 4 vCPUs (AMD EPYC).", "phonopy, phonon dispersion from given force constants (20 atoms): 2 s on 4 vCPUs (AMD EPYC).", "Together these used 33 vCPU-hours and 1.9 min of an H100."]}}